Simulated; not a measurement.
{"formula": "Sr2CaAu2", "space_group": "P4/mbm", "property": "optical response and colour of a metal", "method": {"name": "r²SCAN", "program": "dft", "known_error": "In our tests on 21 metals, its reflectance near 633 nm missed the measured one by 4 percentage points in the median, but by 19 to 28 in copper, TiN and AuAl₂, and in an earlier test by 38 in VN."}, "notes": ["The spectrum is that of independent particles, without local fields or spin–orbit coupling. The free electrons' damping isn't calculated, but taken as 0.1 eV. The transitions between bands are smeared by 0.1 eV, and their lifetimes, which would smooth peaks and dips, are left out.", "A reflectance is a flat surface's at normal incidence, and the colour is that of its mirror reflection in daylight. They and ε are means over polarisations. The film is free-standing and has that mean ε, and the sunlight is AM1.5G. The sphere is far smaller than the wavelength, and a value for a range is a mean over photon energy.", "r²SCAN puts the filled d bands of Au too high, so any transitions from them begin too low, in a true metal by some tenths of an eV.", "The lowest plasmon is taken as the first energy at which ε₁ rises through zero with an ε₂ under 2, or under 5 if that zero is sharp. The strongest peak of energy loss can lie far higher. Over 8 eV ε₁ often grazes zero, so the plasmon can be many eV wide, and another zero could have counted. Its energy hasn't been tested against measurement."], "values": {"unscreened_plasma_energy_of_free_electrons_eV": 2.95, "polarisation_of_plasmon_and_onset": "none, as they are those of the mean ε", "lowest_plasmon_eV": 8.09, "interband_onset_eV": null, "reflectance_percent": {"450 nm": 63, "550 nm": 67, "633 nm": 69, "650 nm": 69}, "permittivity_at_633_nm": {"ε1": -11, "ε2": 10}, "interband_ε2": {"0.5 eV": 55, "0.75 eV": 52, "1 eV": 41, "1.25 eV": 29, "1.5 eV": 17, "2 eV": 9.1, "3 eV": 1.9, "5 eV": 3.7}, "plasmonic_quality_−ε1/ε2_at_633_nm": 1.0, "colour_CIELAB": {"L*": 86, "a*": 1, "b*": 5, "C*": 5}, "sunlight_absorbed_by_an_opaque_piece_percent": 34, "daylight_through_a_10_nm_film_percent": 48, "width_of_hyperbolic_range_eV": 0.0, "absorption_of_a_small_sphere_in_water_um2_per_um3": {"400 to 700 nm": 53, "700 to 1350 nm": 5.4}, "mean_interband_ε2_from_800_to_2500_nm": 38}, "structure": {"cell": {"a": 8.223, "c": 4.525}, "sites": [["Sr", "4g", 0.1642, 0.6642, 0], ["Ca", "2b", 0, 0, 0.5], ["Au", "4h", 0.3675, 0.8675, 0.5]], "relaxed_in": "r²SCAN", "starting_structure": "a calculated one from the Alexandria database"}, "ground_state": {"method": "r²SCAN", "program": "dft", "energy_above_hull_meV_per_atom": 16, "magnetic_order": "none"}, "notes_on_the_results": {"notes": ["The mean ε₁ first rises through zero at 3.28 eV, but with an ε₂ of 3.2 that is too damped to count as a plasmon. With such a loss a zero counts only if its width is under a fifth of its energy, and this one's width is more than that energy. The lowest zero that is sharp, or has little loss, is the plasmon at 8.09 eV. By axis, the lowest plasmons are: none under 8 eV (a zero at 0.52 eV is too damped) across c and 7.93 eV (a zero at 3.15 eV is too damped) along c.", "Up to 8 eV, the mean ε₂ of the transitions between bands has a local peak of 6.0 at 5.6 eV. It is already over 1 at 0.3 eV, the lowest energy that is looked at, so no onset is given. A clear window, in which it stays under 1 just above the plasmon, is looked for only where the plasmon lies under 5 eV.", "Between 0.5 and 5 eV, a small sphere of it in water absorbs with its most prominent peak at 2.88 eV, where its cross-section for each volume is 131 μm² per μm³ and ε is −3.3 + 2.0i for the polarisation that absorbs most. The sphere's plasmon needs ε₁ near −3.5 and a small ε₂.", "From 4.26 eV to 4.55 eV, ε₁ is negative for one polarisation and positive for another, and that is the widest of several such stretches. But to count as hyperbolic it has to be larger in size than ε₂ in both, and no such range is 0.05 eV wide. Within that stretch it comes nearest at 4.44 eV, where ε is −0.40 + 3.1i across c and 3.0 + 3.8i along c."]}, "run_times": {"this_property": ["r²SCAN single point with independent-particle optics (10 atoms, 192 k-points, 96-point k-mesh for the optics, 183 bands, k·p interpolation between the k-points): 1.7 min on 4 vCPUs (AMD EPYC)."]}}